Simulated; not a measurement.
{"material": "amorphous SiO₂/largely crystalline HfO₂ with an oxide layer of 75% Ce and 25% Gd", "family": "dipole layers between amorphous silica and largely crystalline hafnia", "design": {"dopant": "Ce", "codopant": "Gd", "share": 25}, "added_cations_1e14_per_cm2": {"Ce": 5.44, "Gd": 1.81}, "method": "Learned potentials made this structure. NEP89 quenched the two films, and PET-MAD relaxed them, and then, with every mass set to 25 u, melted the middle of the stack at 5000 K, held it at 3200 K for 4.5 ps, cooled it to 1400 K in 9 ps and then to 100 K, and relaxed it. r²SCAN in VASP at 420 eV (PAW, Γ point, dipole correction) then relaxed it for up to 12 steps, towards 0.12 eV/Å. Atoms tagged 0 stayed where the potentials put them, and those tagged 2 moved as one body. A threshold shift is the vacuum step of a blank, which is the same stack with a layer of HfO₂, less this stack's. The learned potential is poor for open 4f shells, so it melted Y in place of Gd, and only the DFT relaxation tells the two apart. There Gd is trivalent, with its 4f electrons held in the core, so their levels are left out of the gap. Our DFT code has no PAW file of Eu, Gd or Yb with 4f in the core, so VASP calculated these cells. The undoped ones are our DFT code's.", "check_against_measurements": "This method missed its check: for six elements, differences between mean shifts were 0.32 V off, where 0.25 was allowed and predicting no change gives 0.44. That supports a large change's direction, and not its size. The other quantities are unchecked. No measured shift was compared for Ce. Measured with Gd alone, in other stacks: about −0.35 V from a cap of unknown dose, though +0.11 V without the gate's silicon overlayer (Caraveo-Frescas et al., Applied Physics Letters, 2012).", "limits": "There is no silicon channel, gate metal or fixed charge, and the layer was put at the interface by hand. The potentials have no explicit long-range electrostatics. PET-MAD's energies favour large dipoles more than r²SCAN's do, so it probably exaggerates differences between layers. The slab's free faces can set its gap. The melt's height is fixed by an assumed volume for each oxide, which the added thickness mostly repeats.", "note": "This is one small glass. Its step scatters from glass to glass by 0.6 to 1.2 V, depending on the layer, so only the mean of many is a prediction. A state's shares are of its weight inside VASP's PAW spheres, and another division would give other shares.", "zero_of_the_shifts": "The blank only adds HfO₂ to HfO₂, which should shift nothing, yet its vacuum step lies 0.26 ± 0.05 V from that of the stack with no layer, for an unknown cause. So the zero of these shifts is unsure by about that much, and those from the blank were mostly more negative than the measured ones.", "threshold_shift_of_all_cells_V": {"mean": -0.508, "standard_error": 0.065, "cells": 121, "mean_from_the_stack_with_no_layer": -0.233}, "r2SCAN": {"vacuum_step_hafnia_less_silica_eV": -1.054, "slab_gap_eV": 1.731, "highest_filled_state_shares": {"O": 0.89, "Si": 0.0, "Hf": 0.05, "Ce": 0.05, "Gd": 0.02}, "lowest_empty_state_shares": {"O": 0.01, "Si": 0.0, "Hf": 0.0, "Ce": 0.99, "Gd": 0.0}, "threshold_shift_V": -0.176, "largest_force_left_eV_per_angstrom": 0.604, "dopants": {"Ce": {"effective_coordination_number": 4.38, "oxygen_bond_angstrom": 2.183, "share_of_its_oxygens_on_Si": 0.48, "share_of_its_oxygens_on_Hf": 0.48}, "Gd": {"effective_coordination_number": 5.05, "oxygen_bond_angstrom": 2.248, "share_of_its_oxygens_on_Si": 0.4, "share_of_its_oxygens_on_Hf": 0.6}}, "Si_O_Si_bridges": 39, "oxygens_on_one_Si": 18, "O_O_bonds": 0}, "structure_from_the_learned_potentials": {"cell_angstrom": [10.5, 10.5, 29.0], "elements": "O Si O O Si Si O O O O O Si O Si O Si O O Si O O O O Si Si O Si O Si O Si O O O Si Si O O Si O O O Si O Si O Si Si Si O O O Si Si O O O Si O O O O O O O Si O O O O O O O O O Hf Hf O O O O O O O O Hf O O O O O O O Hf O O O O O O Hf Hf O O O O Hf O Hf Hf O O O Hf Hf O O O O Hf O O O Hf O Hf O O O Hf Hf Hf O Hf O Hf O Hf Hf Hf Hf O O Hf O O O Ce O O O O O Ce Ce O Ce O O Gd O Ce O O O Gd Ce", "tags": "10000011001001100010110110111100101010111001000100110000111000100000101021221112222212211222121221111221111112211112122111212222222222111122111111111111111111111111111", "positions_angstrom": [[8.841, 9.546, 9.487], [5.124, 1.172, 6.047], [5.323, 3.706, 8.385], [8.865, 1.651, 5.75], [7.66, 2.62, 6.269], [10.136, 1.412, 6.72], [7.53, 1.521, 12.244], [2.257, 1.176, 12.57], [8.237, 4.099, 6.017], [4.528, 6.225, 8.391], [10.162, 7.086, 9.866], [8.641, 9.618, 7.877], [7.549, 8.554, 5.026], [1.95, 6.462, 15.216], [1.166, 2.793, 17.916], [0.167, 6.698, 8.411], [8.772, 8.165, 7.175], [3.753, 8.69, 8.852], [2.67, 9.869, 9.258], [9.89, 0.076, 7.599], [1.871, 2.41, 9.733], [4.012, 3.434, 13.694], [0.75, 8.021, 7.615], [8.971, 6.527, 10.838], [10.179, 10.18, 10.238], [2.434, 0.303, 7.911], [6.559, 8.164, 11.065], [8.097, 7.74, 11.409], [3.457, 0.093, 12.279], [3.489, 4.461, 9.887], [5.025, 7.752, 8.436], [9.002, 6.321, 5.207], [6.14, 1.798, 10.126], [10.246, 2.674, 7.749], [1.69, 2.188, 19.373], [6.013, 2.256, 8.582], [10.117, 10.005, 11.836], [3.163, 4.462, 6.988], [0.338, 2.581, 9.338], [9.832, 5.742, 12.002], [6.442, 9.782, 11.249], [3.552, 1.296, 5.667], [1.809, 5.321, 6.686], [3.385, 10.4, 10.628], [9.44, 5.14, 6.235], [1.423, 5.681, 8.239], [2.34, 0.419, 6.301], [0.079, 4.325, 11.765], [8.935, 7.883, 5.567], [7.305, 10.165, 7.153], [1.124, 9.61, 9.732], [0.378, 6.739, 15.29], [4.047, 4.688, 8.38], [1.264, 8.144, 6.066], [5.156, 1.198, 7.685], [0.493, 4.634, 5.965], [6.237, 7.935, 9.478], [6.277, 0.821, 11.556], [10.274, 3.915, 10.155], [9.471, 5.82, 7.713], [0.996, 1.225, 5.896], [10.416, 8.448, 5.162], [2.627, 3.5, 19.679], [2.024, 6.709, 5.819], [6.22, 2.295, 5.557], [6.49, 9.203, 6.104], [7.465, 2.416, 7.873], [5.609, 8.139, 6.96], [1.588, 4.146, 12.197], [2.268, 9.375, 5.779], [10.014, 1.332, 10.045], [5.518, 10.246, 5.37], [4.284, 5.174, 23.924], [7.444, 10.317, 17.927], [6.769, 10.422, 22.157], [8.244, 3.423, 23.544], [6.674, 8.516, 17.427], [2.986, 6.103, 18.722], [2.624, 6.33, 13.793], [1.519, 3.419, 22.158], [4.286, 8.671, 23.921], [6.766, 3.424, 22.161], [9.491, 3.431, 21.956], [4.287, 1.672, 23.921], [5.38, 7.051, 18.122], [5.654, 5.174, 22.451], [4.244, 10.425, 21.964], [4.287, 3.934, 17.573], [0.364, 5.176, 20.234], [1.519, 6.919, 22.16], [1.844, 1.667, 23.971], [9.539, 1.675, 23.91], [10.497, 8.692, 20.362], [0.405, 5.17, 22.443], [5.505, 8.648, 15.739], [7.098, 8.674, 23.972], [1.843, 5.167, 23.973], [8.056, 8.258, 19.375], [3.059, 7.504, 15.998], [5.144, 1.612, 20.228], [9.264, 5.945, 16.145], [0.408, 8.669, 22.441], [4.24, 6.925, 21.966], [8.077, 7.396, 16.696], [8.859, 2.254, 17.295], [2.913, 8.649, 19.737], [4.225, 5.83, 16.938], [8.154, 5.323, 19.973], [4.218, 10.348, 19.816], [0.409, 1.669, 22.44], [7.099, 1.672, 23.971], [9.695, 0.334, 14.849], [2.234, 5.165, 16.285], [8.83, 10.107, 19.782], [4.738, 3.511, 19.562], [1.844, 8.671, 23.972], [8.134, 1.453, 19.978], [6.768, 6.922, 22.162], [1.521, 10.42, 22.155], [9.429, 6.817, 19.815], [3.632, 0.886, 15.48], [5.441, 8.738, 20.337], [9.537, 5.175, 23.917], [6.99, 1.762, 17.436], [9.539, 8.671, 23.912], [8.245, 6.921, 23.545], [4.239, 3.428, 21.966], [9.492, 6.924, 21.956], [7.097, 5.172, 23.974], [2.989, 3.418, 23.55], [8.245, 10.421, 23.542], [5.656, 1.672, 22.45], [9.495, 10.423, 21.956], [2.991, 10.419, 23.547], [0.392, 1.936, 20.296], [3.732, 9.608, 16.204], [10.231, 10.286, 18.412], [4.32, 7.073, 19.894], [2.991, 6.919, 23.55], [5.657, 8.673, 22.449], [1.234, 8.89, 18.652], [6.11, 2.322, 15.813], [0.457, 7.091, 18.336], [1.31, 4.963, 18.456], [4.83, 1.077, 12.273], [1.821, 9.732, 16.925], [9.872, 4.887, 17.736], [3.208, 2.869, 15.429], [8.251, 4.798, 15.035], [6.6, 3.244, 18.698], [5.195, 5.632, 15.247], [7.976, 5.438, 10.18], [5.568, 7.392, 12.028], [8.828, 3.406, 19.628], [10.431, 1.172, 13.124], [1.06, 2.198, 15.0], [3.245, 3.102, 11.439], [9.638, 3.216, 12.513], [4.743, 9.998, 17.888], [6.394, 3.957, 14.423], [2.515, 0.808, 19.262], [0.102, 1.104, 16.574], [3.586, 9.388, 13.321], [5.244, 5.262, 20.334], [6.39, 4.094, 12.222], [4.508, 7.396, 13.826], [7.8, 3.5, 11.037]]}, "structure_after_r2SCAN": {"cell_angstrom": [10.5, 10.5, 29.0], "elements": "O Si O O Si Si O O O O O Si O Si O Si O O Si O O O O Si Si O Si O Si O Si O O O Si Si O O Si O O O Si O Si O Si Si Si O O O Si Si O O O Si O O O O O O O Si O O O O O O O O O Hf Hf O O O O O O O O Hf O O O O O O O Hf O O O O O O Hf Hf O O O O Hf O Hf Hf O O O Hf Hf O O O O Hf O O O Hf O Hf O O O Hf Hf Hf O Hf O Hf O Hf Hf Hf Hf O O Hf O O O Ce O O O O O Ce Ce O Ce O O Gd O Ce O O O Gd Ce", "tags": "10000011001001100010110110111100101010111001000100110000111000100000101021221112222212211222121221111221111112211112122111212222222222111122111111111111111111111111111", "positions_angstrom": [[8.803, 9.562, 9.481], [5.124, 1.172, 6.047], [5.323, 3.706, 8.385], [8.865, 1.651, 5.75], [7.66, 2.62, 6.269], [10.136, 1.412, 6.72], [7.351, 1.642, 12.268], [2.038, 1.365, 12.46], [8.237, 4.099, 6.017], [4.528, 6.225, 8.391], [10.083, 7.148, 9.824], [8.641, 9.618, 7.877], [7.549, 8.554, 5.026], [1.236, 6.816, 14.804], [0.266, 3.11, 17.483], [0.167, 6.698, 8.411], [8.772, 8.165, 7.175], [3.753, 8.69, 8.852], [2.642, 9.845, 9.246], [9.89, 0.076, 7.599], [1.842, 2.492, 9.69], [3.596, 3.666, 13.545], [0.75, 8.021, 7.615], [8.911, 6.646, 10.846], [10.168, 10.166, 10.197], [2.434, 0.303, 7.911], [6.47, 8.243, 11.095], [8.008, 7.822, 11.461], [3.21, 0.272, 12.261], [3.413, 4.554, 9.85], [5.025, 7.752, 8.436], [9.002, 6.321, 5.207], [6.056, 1.798, 10.116], [10.246, 2.674, 7.749], [0.761, 2.515, 18.953], [6.013, 2.256, 8.582], [10.043, 9.971, 11.788], [3.163, 4.462, 6.988], [0.302, 2.618, 9.337], [9.8, 5.857, 11.964], [6.365, 9.86, 11.275], [3.552, 1.296, 5.667], [1.809, 5.321, 6.686], [3.27, 10.351, 10.674], [9.44, 5.14, 6.235], [1.423, 5.681, 8.239], [2.34, 0.419, 6.301], [-0.123, 4.369, 11.735], [8.935, 7.883, 5.567], [7.305, 10.165, 7.153], [1.087, 9.577, 9.682], [-0.315, 7.207, 14.877], [4.047, 4.688, 8.38], [1.264, 8.144, 6.066], [5.156, 1.198, 7.685], [0.493, 4.634, 5.965], [6.212, 7.986, 9.5], [6.13, 0.891, 11.566], [10.176, 3.94, 10.121], [9.471, 5.82, 7.713], [0.996, 1.225, 5.896], [10.416, 8.448, 5.162], [1.663, 3.843, 19.292], [2.024, 6.709, 5.819], [6.22, 2.295, 5.557], [6.49, 9.203, 6.104], [7.465, 2.416, 7.873], [5.609, 8.139, 6.96], [1.301, 4.006, 12.322], [2.268, 9.375, 5.779], [10.032, 1.332, 10.072], [5.518, 10.246, 5.37], [3.34, 5.558, 23.492], [6.754, 10.584, 17.539], [5.825, 10.806, 21.724], [7.3, 3.807, 23.111], [5.87, 8.801, 17.182], [2.079, 6.452, 18.341], [2.017, 6.634, 13.429], [0.575, 3.804, 21.725], [3.343, 9.056, 23.488], [5.822, 3.808, 21.728], [8.547, 3.815, 21.524], [3.343, 2.056, 23.489], [4.519, 7.354, 17.806], [4.71, 5.558, 22.018], [3.3, 10.809, 21.531], [3.321, 4.217, 17.229], [-0.58, 5.564, 19.813], [0.575, 7.303, 21.727], [0.9, 2.052, 23.539], [8.595, 2.059, 23.477], [9.646, 9.053, 19.934], [-0.538, 5.554, 22.01], [4.807, 8.869, 15.491], [6.154, 9.058, 23.54], [0.9, 5.551, 23.54], [7.149, 8.68, 19.149], [2.371, 7.773, 15.645], [4.239, 1.962, 19.769], [8.578, 6.382, 15.74], [-0.535, 9.053, 22.008], [3.296, 7.309, 21.533], [7.302, 7.645, 16.546], [7.84, 2.633, 17.025], [2.03, 9.013, 19.304], [3.384, 6.136, 16.644], [7.236, 5.782, 19.476], [3.304, 10.695, 19.374], [-0.535, 2.053, 22.007], [6.156, 2.056, 23.538], [8.994, 0.517, 14.514], [1.406, 5.497, 15.882], [7.995, 10.495, 19.38], [3.786, 3.877, 19.212], [0.9, 9.055, 23.539], [7.138, 1.793, 19.488], [5.824, 7.306, 21.729], [0.578, 10.804, 21.722], [8.544, 7.241, 19.405], [2.818, 1.322, 15.339], [4.519, 9.108, 19.924], [8.593, 5.559, 23.484], [6.02, 1.986, 17.393], [8.595, 9.055, 23.48], [7.301, 7.305, 23.112], [3.295, 3.812, 21.534], [8.548, 7.308, 21.523], [6.153, 5.556, 23.542], [2.046, 3.803, 23.118], [7.301, 10.805, 23.109], [4.712, 2.056, 22.017], [8.551, 10.807, 21.523], [2.047, 10.803, 23.115], [-0.555, 2.268, 19.86], [2.999, 9.935, 15.731], [9.417, 10.606, 17.992], [3.401, 7.446, 19.503], [2.047, 7.303, 23.118], [4.713, 9.057, 22.017], [0.392, 9.216, 18.183], [5.358, 2.494, 15.676], [-0.458, 7.434, 17.89], [0.418, 5.303, 18.072], [4.664, 1.14, 12.274], [1.112, 9.962, 16.5], [9.065, 5.174, 17.244], [2.245, 3.24, 15.096], [7.59, 5.286, 14.546], [5.676, 3.707, 18.421], [4.505, 5.839, 15.073], [7.862, 5.575, 10.217], [5.404, 7.506, 12.015], [7.843, 3.85, 19.219], [10.067, 1.265, 12.884], [0.242, 2.417, 14.687], [3.152, 3.26, 11.443], [9.253, 3.376, 12.396], [3.997, 10.383, 17.496], [5.726, 4.117, 14.34], [1.602, 1.149, 18.844], [-0.967, 1.487, 16.27], [3.176, 9.675, 13.443], [4.294, 5.63, 19.945], [5.771, 4.005, 12.014], [4.046, 7.554, 13.655], [7.469, 3.696, 11.075]]}, "run_times": ["melt and quench of 2 cells with the learned potential PET-MAD, 64 runs (167 atoms): 2,707 to 6,148 s each on 4 vCPUs (AMD EPYC, Intel Xeon).", "r²SCAN relaxation in VASP, 127 runs (167 atoms): 1,610 to 22,745 s each on 16 vCPUs (AMD EPYC, Intel Xeon).", "HSE06 single point in VASP, 4 runs (167 atoms): 1,684 to 2,945 s each on 16 vCPUs (AMD EPYC, Intel Xeon).", "r²SCAN relaxation in VASP, with no result as it passed its time limit: 24,004 s on 16 vCPUs (Intel Xeon)."]}